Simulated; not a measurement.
{"formula": "Fe3Ni6Al", "space_group": "P2_1/m", "property": "orbital make-up of the electronic states", "method": {"name": "r²SCAN, with Löwdin's projections of the states", "program": "our DFT code", "known_error": "In our tests on 61 crystals, our DFT code and VASP agreed within 0.05 eV on a centre and 1 point on a share nine times in ten, but another choice of orbitals often changes a share by 10 to 60% of itself, and typically moves a centre by 0.1 eV, or by 0.3 for an early metal's d and 0.7 for a metal's p."}, "notes": ["Our DFT code projects the states on free atoms' orbitals, made orthogonal by Löwdin's method, and our own script averages over energy, so counts and shares are approximate.", "A shell's centre is the mean energy of the middle 80% of its filled states, over all its element's atoms, and its marks are the means around their 10% and 90% points. Its count includes its share of the bonds, so a formally empty shell has one too.", "Energies are from the Fermi level, and states are counted down to −12 eV, or −17 for Al 3p. A shell may have gaps between its marks, so its centre is a mean and needn't be a level. Weight in a distant band can pull a mark far out, and the centre too.", "Densities of states are of both spins, and are converged to about 5%, except beside narrow peaks and in dips. Those at the Fermi level are averaged over about 0.1 eV, so beside a steep edge they take in its tail.", "The rest of the states lies in shells that aren't named, such as most elements' outer s, or in no orbital, as between the atoms. Most metals' empty p shells aren't projected on, so their neighbours' counts and shares take in part of that weight.", "The remaining notes are on the crystal's structure and ground state.", "r²SCAN puts the magnetic metals Cr, Fe and Co too low in energy beside many of their compounds, so one that has been made can seem unstable, most of all where that element is among its competing phases.", "r²SCAN can give a metal moments that are too large, or that the real one lacks, and can choose the wrong order."], "structure": {"cell": {"a": 7.837, "b": 3.576, "c": 7.968, "beta": 91.05}, "sites": [["Fe", "2e", 0.0555, 0.25, 0.4013], ["Fe", "2e", 0.2495, 0.25, 0.9985], ["Fe", "2e", 0.8468, 0.25, 0.7943], ["Ni", "2e", 0.1446, 0.25, 0.7028], ["Ni", "2e", 0.3578, 0.25, 0.3023], ["Ni", "2e", 0.5505, 0.25, 0.9027], ["Ni", "2e", 0.6564, 0.25, 0.1907], ["Ni", "2e", 0.7454, 0.25, 0.4934], ["Ni", "2e", 0.9516, 0.25, 0.0999], ["Al", "2e", 0.4426, 0.25, 0.6143]], "relaxed_in": "r²SCAN", "starting_structure": "a calculated one from the Alexandria database"}, "values": {"filled_shells": {"Fe 3d": {"electrons_per_atom": 6.6, "centre_eV": -3.21, "lower_mark_eV": -5.1, "upper_mark_eV": -1.0}, "Ni 3d": {"electrons_per_atom": 8.8, "centre_eV": -2.33, "lower_mark_eV": -4.2, "upper_mark_eV": -1.0}, "Al 3p": {"electrons_per_atom": 2.6, "centre_eV": -4.4, "lower_mark_eV": -7.8, "upper_mark_eV": -1.2}}, "states_at_the_fermi_level_per_eV_per_atom": 0.58, "mean_states_per_eV_per_atom_in_ranges_from_the_fermi_level": {"−1.5 to 0 eV": 1.29, "−0.3 to 0 eV": 0.53, "0 to 0.3 eV": 0.62, "0 to 1.5 eV": 0.7}, "shares_at_the_fermi_level_percent": {"Ni 3d": 52, "Fe 3d": 30, "Al 3p": 4, "the rest": 14}, "states_at_the_fermi_level_per_eV_per_atom_of_its_element": {"Fe 3d": 0.58, "Ni 3d": 0.5, "Al 3p": 0.21}}, "ground_state": {"method": "r²SCAN", "program": "our DFT code", "energy_above_hull_meV_per_atom": 30, "magnetic_order": "ferromagnetic"}, "notes_on_the_results": {"notes": ["Within 1.5 eV of the Fermi level the density of states, per eV and atom and averaged over about 0.1 eV, is highest (2.78) at −1.45 eV. Within 1.5 eV of the Fermi level it is lowest (0.53) at −0.25 eV."]}, "run_times": {"this_property": ["Our DFT code, r²SCAN single point with density of states (20 atoms, 250 k-points, 1,458-point k-mesh for the density of states, spin-polarised): 7.3 min on 16 vCPUs (Intel Xeon)."]}}